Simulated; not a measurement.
{"formula": "ScZr3Fe8", "space_group": "R3m", "property": "plasma frequency and Fermi velocity", "method": {"name": "r²SCAN", "program": "The DFT code and BoltzTraP2 26.3.1", "known_error": "In our tests on 28 metals, its plasma frequencies missed the measured ones by 13% in the median and were mostly too high, most of all in the magnets Fe and FeSn, at 1.7 and 2.6 times the measured."}, "notes": ["BoltzTraP2 interpolated the bands from 826 irreducible k-points. The sums over the Fermi surface are at 300 K, without spin–orbit coupling. The plasma frequency is Drude's, unscreened. All electrons are taken to have one mean free path λ, which isn't calculated. Correlations that make electrons heavier are left out.", "These are the figures of the magnetic order that is given, and can change much with that order.", "The remaining notes are on the crystal's structure and ground state.", "r²SCAN can give a metal moments that are too large, or that the real one lacks, and can choose the wrong order."], "values": {"plasma_frequency_eV": 3.34, "rms_fermi_velocity_1e5_m_per_s": 3.47, "resistivity_times_mean_free_path_1e-16_ohm_m2": 16.1, "lowest_plasma_frequency_eV": 3.2, "highest_plasma_frequency_eV": 3.41, "resistivity_times_mean_free_path_along_best_axis_1e-16_ohm_m2": 15.5, "resistivity_times_mean_free_path_along_worst_axis_1e-16_ohm_m2": 17.4, "spin_polarisation_of_current_percent": 17}, "structure": {"cell": {"a": 5.01, "c": 24.54}, "sites": [["Sc", "3a", 0, 0, 0], ["Zr", "3a", 0, 0, 0.1242], ["Zr", "3a", 0, 0, 0.5002], ["Zr", "3a", 0, 0, 0.626], ["Fe", "3a", 0, 0, 0.3128], ["Fe", "3a", 0, 0, 0.8126], ["Fe", "9b", 0.1664, 0.8336, 0.3959], ["Fe", "9b", 0.1666, 0.8334, 0.896]], "relaxed_in": "r²SCAN", "starting_structure": "a calculated one from the Alexandria database"}, "ground_state": {"method": "r²SCAN", "program": "dft", "energy_above_hull_meV_per_atom": 0, "magnetic_order": "ferrimagnetic"}, "notes_on_the_results": {"notes": ["The plasma frequency is 3.41 eV in the ab plane and 3.20 along c, with a root mean square of 3.34.", "The resistivity times λ is 15.5 × 10⁻¹⁶ Ω m² in the ab plane and 17.4 along c, with a harmonic mean of 16.1.", "The mean plasma frequency is 2.55 eV for the majority spin and 2.15 eV for the minority spin, which add in squares. In these sums the two spins have 0.27 and 0.26 states per eV and atom, with root-mean-square velocities of 3.73 and 3.19 × 10⁵ m/s. With one relaxation time, the current's spin polarisation is 17%, in favour of the majority spin."]}, "run_times": {"this_property": ["r²SCAN single point with band energies, 9 runs (12 atoms, 500 k-points, spin-polarised): from 24 s (bands at 58 k-points) to 77 s (bands at 290 k-points) on 16 vCPUs, summing to 8.4 min.", "BoltzTraP2, band interpolation and Boltzmann transport, 4 runs (12 atoms): from 4 s (14 bands, 58 irreducible k-points) to 7 s (15 bands, 826 irreducible k-points) on 4 vCPUs (AMD EPYC), summing to 20 s.", "Together these used 2.3 vCPU-hours."]}}